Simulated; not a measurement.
{"formula": "ZnBeS2", "space_group": "Cm", "property": "piezoelectric response", "method": {"name": "r²SCAN, from the Berry phases and stresses of strained cells, the Born charges and the vibrations at Γ, at 0 K", "program": "dft", "known_error": "In our tests of r²SCAN on three crystals like wurtzite, d₃₃ was 2 to 20% from the measured one, and a soft crystal's coefficients, or those whose electrons' and atoms' parts largely cancel, can be much further off."}, "notes": ["The coefficients are the independent ones of one domain, in Voigt's notation, with x along a and y in the plane of a and b. e is for a held strain, and d for a free crystal. Both change sign in the inverted crystal.", "The remaining notes are on the crystal's structure and ground state.", "The gap in r²SCAN is typically 20 to 30% too narrow, by our tests."], "caution": "Some of these results are doubtful; see the notes after them.", "values": {"largest_longitudinal_e_C_per_m2": 0.05, "largest_longitudinal_d_pC_per_N": 0.4, "largest_shear_d_pC_per_N": 1.0, "size_of_hydrostatic_d_pC_per_N": 0.1, "largest_longitudinal_g_mV_m_per_N": 5.8, "largest_thickness_coupling_k2_percent": 0.0, "largest_shear_thickness_coupling_k2_percent": 0.1, "largest_clamped_film_e31f_C_per_m2": 0.06, "largest_harvesting_figure_GPa": 0.04, "e_C_per_m2": {"e11": 0.02, "e12": 0.01, "e13": 0.01, "e15": 0.0, "e24": 0.04, "e26": 0.04, "e31": -0.01, "e32": 0.0, "e33": 0.0, "e35": -0.01}, "d_pC_per_N": {"d11": 0.1, "d12": 0.1, "d13": 0.0, "d15": 0.0, "d24": 0.6, "d26": 0.8, "d31": -0.1, "d32": 0.0, "d33": 0.0, "d35": -0.1}, "elastic_constants_GPa": {"C11": 172, "C12": 38.1, "C13": 52.4, "C22": 158, "C23": 59.9, "C33": 156, "C44": 58.0, "C55": 51.6, "C66": 38.1, "C15": 4.9, "C25": 11.9, "C35": -18.1, "C46": 12.2}}, "structure": {"cell": {"a": 11.983, "b": 3.611, "c": 6.317, "beta": 99.55}, "sites": [["Zn", "2a", 0, 0, 0], ["Zn", "2a", 0.2434, 0, 0.7345], ["Be", "2a", 0.4926, 0, 0.4851], ["Be", "2a", 0.7488, 0, 0.2483], ["S", "2a", 0.1962, 0, 0.0763], ["S", "2a", 0.4392, 0, 0.7849], ["S", "2a", 0.6717, 0, 0.5272], ["S", "2a", 0.9284, 0, 0.3209]], "relaxed_in": "r²SCAN", "starting_structure": "a calculated one from the Alexandria database"}, "ground_state": {"method": "r²SCAN", "program": "dft", "energy_above_hull_meV_per_atom": 23, "magnetic_order": "none"}, "notes_on_the_results": {"notes": ["The longitudinal e is largest in size along (x, y, z) = (0.45, 0.81, 0.37), at +0.05 C/m². Of that, +0.63 comes from the electrons with the atoms held, and −0.58 from the atoms' shifts.", "A plate's most nearly longitudinal thickness vibration has a coupling k² of under 0.1%, however the plate is cut. A shear thickness vibration's k² is up to 0.1%, with the normal along b. Its motion is along (x, y, z) = (0.43, 0.00, 0.90), with an e of 0.06 C/m² in size and a stiffness at zero field of 63.8 GPa. The static permittivity along that normal is 8.1.", "In a film that its substrate holds in the plane, the transverse coefficient e₃₁,f, which is the charge on its faces for a stretch in the plane, is up to 0.06 C/m² in size, with the film's normal along (x, y, z) = (0.30, 0.79, 0.53). With that normal, e₃₁,f is −0.06 C/m² for a stretch along (x, y, z) = (0.62, −0.58, 0.52), against −0.01 for one across that. Of the −0.06, −0.58 comes from the electrons with the atoms held, and +0.52 from the atoms' shifts. The harvesting figure e₃₁,f²/ε is under 0.1 GPa.", "In size, the largest longitudinal d is 0.4 pC/N, along (x, y, z) = (0.52, 0.81, 0.27). The largest voltage coefficient g of a plate with electrodes on its faces, which is d over the free crystal's permittivity, both along its normal, is 5.8 mV m/N, along (x, y, z) = (0.52, 0.81, 0.27). The largest shear coefficient of any cut is 1.0 pC/N in size, with the field along b, and the shear in a plane that contains the field. The hydrostatic coefficient, which is the polarisation that an equal pressure on all sides gives, is 0.1 pC/N in size.", "No total e here reaches 0.1 C/m², and two programs' values can differ by 0.02 C/m², so e and the figures that follow from it are rough."]}, "run_times": {"this_property": ["r²SCAN DFPT Γ-point phonons, permittivity and Born charges with their ground state (8 atoms, 80 k-points, further k-points of its own for the field's response): 23 s on 16 vCPUs (AMD EPYC).", "r²SCAN single point with Berry-phase polarisation, 9 runs (8 atoms, 196 k-points): 13 to 19 s each on 4 vCPUs (AMD EPYC), summing to 2.4 min.", "Together these used 16 vCPU-minutes."]}}